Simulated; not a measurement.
{"formula": "Ta4NbB6", "space_group": "Cmmm", "property": "Bader charges", "method": {"name": "r²SCAN, with Bader's analysis of the density", "program": "our DFT code", "known_error": "In our tests on over 100 crystals, our DFT code's and VASP's mean charges of an element differed by 0.01 e in the median, and by about 0.3 e at most, in perchlorates, where our DFT code's match a calculation with all the electrons."}, "notes": ["Sites are numbered by element in the order of the structure's list, and are given only where an element's atoms differ by 0.05 e or more.", "A Bader charge is not an oxidation state: in a salt it's usually smaller, and in an alloy it also counts how the atoms share the space.", "Our own script averages the atoms' charges, and gives any maximum of the density on a bond between two like atoms of a non-metal or metalloid to those atoms.", "Electrons between the atoms, as in an electride, count as an atom's unless the density has a maximum there.", "The values leave out spin–orbit coupling."], "values": {"mean_charges_e": {"Ta": 1.16, "Nb": 1.43, "B": -1.01}, "charges_of_unlike_sites_e": {"B1": -1.15, "B2": -1.04, "B3": -0.83}, "mean_basin_volumes_Å3": {"Ta": 12.8, "Nb": 11.4, "B": 9.1}}, "structure": {"cell": {"a": 3.144, "b": 22.674, "c": 3.294}, "sites": [["Ta", "4i", 0, 0.3855, 0], ["Ta", "4j", 0, 0.1944, 0.5], ["Nb", "2a", 0, 0, 0], ["B", "4i", 0, 0.2734, 0], ["B", "4j", 0, 0.0828, 0.5], ["B", "4j", 0, 0.4602, 0.5]], "relaxed_in": "r²SCAN", "starting_structure": "a calculated one, made by putting other elements into a structure from the Materials Project or the Crystallography Open Database and relaxing it with the learned potential PET-OMat"}, "ground_state": {"method": "r²SCAN", "program": "our DFT code", "energy_above_hull_meV_per_atom": 0, "magnetic_order": "none"}, "run_times": {"this_property": ["Our DFT code, r²SCAN single point with Bader charges (11 atoms, 960 k-points): 15 s on 16 vCPUs (AMD EPYC)."]}}